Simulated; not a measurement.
{"formula": "YScIrZn", "space_group": "F-43m", "property": "Bader charges", "method": {"name": "r²SCAN, with Bader's analysis of the density", "program": "our DFT code", "known_error": "In our tests on over 100 crystals, our DFT code's and VASP's mean charges of an element differed by 0.01 e in the median, and by about 0.3 e at most, in perchlorates, where our DFT code's match a calculation with all the electrons."}, "notes": ["A Bader charge is not an oxidation state: in a salt it's usually smaller, and in an alloy it also counts how the atoms share the space.", "Our own script averages the atoms' charges, and gives any maximum of the density on a bond between two like atoms of a non-metal or metalloid to those atoms.", "Electrons between the atoms, as in an electride, count as an atom's unless the density has a maximum there.", "The values leave out spin–orbit coupling."], "structure": {"cell": {"a": 6.745}, "sites": [["Y", "4a", 0, 0, 0], ["Sc", "4b", 0.5, 0.5, 0.5], ["Ir", "4c", 0.25, 0.25, 0.25], ["Zn", "4d", 0.75, 0.75, 0.75]], "relaxed_in": "r²SCAN", "starting_structure": "a calculated one from the Alexandria database"}, "values": {"mean_charges_e": {"Y": 1.61, "Sc": 1.56, "Ir": -2.39, "Zn": -0.78}, "mean_basin_volumes_Å3": {"Y": 14.4, "Sc": 11.4, "Ir": 30.9, "Zn": 20.1}}, "ground_state": {"method": "r²SCAN", "program": "our DFT code", "energy_above_hull_meV_per_atom": 85, "magnetic_order": "none"}, "run_times": {"this_property": ["Our DFT code, r²SCAN single point with Bader charges (4 atoms, 14×14×14 k-mesh): 14 s on 4 vCPUs (AMD EPYC)."]}}